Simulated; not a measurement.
{"formula": "K2TlCu2Cl7", "space_group": "I4/mmm", "property": "relaxed structure and formation energy", "method": {"name": "r²SCAN+rVV10", "program": "our DFT code"}, "notes": ["A learned potential took the relaxation's first steps, and DFT finished it. No distortion of lower symmetry was looked for, except any that an order of spins or orbitals brings, so the crystal may be unstable against one.", "The values with spin–orbit coupling rest on a further run, with no atom moved. All the others leave it out. In our tests on six compounds, our DFT code and VASP differed by 0.01 eV per atom on average in the coupling's effect on the formation energy.", "The hull is built from a list of measured and predicted phases of these elements, in the same method. Most of those were relaxed by a learned potential and then loosely by DFT, which in a few left the potential's cell as it was.", "In our tests the cohesive energies of 22 transition metals missed by 0.4 eV per atom on average, and a compound carries its elements' errors in proportion.", "Without spin–orbit coupling, which lowers free atoms of Tl, Pb, Bi and Po, the cohesive energy is too high.", "The states at the Fermi level are averaged over about 0.1 eV.", "A label such as Cl1 counts that element's sites, in the structure's order.", "The formation energy is relative to bcc K, hcp Tl, fcc Cu and Cl₂ molecules.", "Our list of phases has no other structure of this formula, so none was compared.", "r²SCAN binds monovalent Cu in halides too weakly against divalent Cu and the metal, by 0.3 to 0.5 eV for each Cu atom in our tests against measurement. So it makes the real CuCl, CuBr and CuI unstable, and halides with less Cu too stable."], "caution": "Some of these results are doubtful; see the notes after them.", "structure": {"cell": {"a": 4.775, "c": 24.739}, "sites": [["K", "4e", 0, 0, 0.1812], ["Tl", "2a", 0, 0, 0], ["Cu", "4e", 0, 0, 0.4027], ["Cl", "2b", 0, 0, 0.5], ["Cl", "4e", 0, 0, 0.306], ["Cl", "8g", 0, 0.5, 0.0948]], "relaxed_in": "r²SCAN+rVV10", "before_relaxation": {"source": "a calculated one from the Alexandria database", "space_group": "I4/mmm", "cell": {"a": 4.898, "c": 25.054}, "sites": [["K", "4e", 0, 0, 0.1806], ["Tl", "2a", 0, 0, 0], ["Cu", "4e", 0, 0, 0.403], ["Cl", "2b", 0, 0, 0.5], ["Cl", "4e", 0, 0, 0.3074], ["Cl", "8g", 0, 0.5, 0.0945]]}}, "values": {"formation_energy_eV_per_atom": -1.375, "energy_above_hull_meV_per_atom": 15, "cohesive_energy_eV_per_atom": 3.18, "band_gap_eV": 0.0, "states_at_fermi_level_per_eV_per_atom": 0.21, "unenhanced_sommerfeld_coefficient_mJ_per_K2_per_mol_of_atoms": 0.5, "density_g_per_cm3": 3.87, "volume_Å3_per_atom": 23.5, "magnetic_order": "none", "list_of_orders": [{"order": "spins opposed in none of the Cu–Cu pairs at 4.77 Å, all at 4.81 Å and none at 8.28 Å (0.4 μB on Cu)", "energy_meV_per_magnetic_atom": -35}, {"order": "spins opposed in none of the Cu–Cu pairs at 4.77 Å, all at 4.81 Å and all at 8.28 Å (0.4 μB on Cu)", "energy_meV_per_magnetic_atom": -35}, {"order": "spins opposed in half of the Cu–Cu pairs at 4.77 Å, none at 4.81 Å and half at 8.28 Å (0.3 μB on Cu)", "energy_meV_per_magnetic_atom": -15.5}, {"order": "parallel spins (0.2 μB on Cu)", "energy_meV_per_magnetic_atom": -12.2}, {"order": "no moments", "energy_meV_per_magnetic_atom": 0}], "formation_energy_with_spin_orbit_eV_per_atom": -1.36, "band_gap_with_spin_orbit_eV": 0.0, "states_at_fermi_level_with_spin_orbit_per_eV_per_atom": 0.21, "dimensions_of_bonding": 3, "is_polar": false, "nearest_neighbours_Å": {"Cu–Cl": 2.39, "K–Cl": 3.09, "Tl–Cl": 3.35}, "neighbours": {"K": "9 Cl (1 at 3.09, 4 at 3.20 and 4 at 3.39 Å)", "Tl": "12 Cl (8 at 3.35 and 4 at 3.38 Å) [TlCl₁₂ cuboctahedron]", "Cu": "6 Cl (5 at 2.39 and 1 at 2.41 Å) [CuCl₆ octahedron]", "Cl1": "2 Cu at 2.41 Å (180° apart) and 4 Tl at 3.38 Å", "Cl2": "1 Cu at 2.39 Å and 5 K (1 at 3.09 and 4 at 3.39 Å)", "Cl3": "2 Cu at 2.39 Å (177° apart), 2 K at 3.20 Å and 2 Tl at 3.35 Å"}, "shortest_distances_of_other_pairs_Å": {"K–Cu": 3.96}, "lowest_mixture_of_other_formulas": [{"formula": "KCuCl3", "space_group": "P2_1/c", "share_of_atoms": 0.833, "formation_energy_eV_per_atom": -1.425, "structure_is_from": "the Materials Project"}, {"formula": "TlCl", "space_group": "Pm-3m", "share_of_atoms": 0.167, "formation_energy_eV_per_atom": -1.214, "structure_is_from": "the Materials Project"}], "energy_above_that_mixture_meV_per_atom": 15}, "notes_on_the_results": {"notes": ["Through its 12 Cl, Tl shares faces with 4 Tl and 8 Cu, and corners with 4 Tl. Through its 6 Cl, Cu shares faces with 4 Tl, and corners with 5 Cu (Cu–Cl–Cu 177 to 180°). That count leaves out K.", "This is the lowest state found from nine collinear starts. The list's distances and energies, per Cu, are from rougher runs with fewer k-points, on the structure relaxed from parallel spins. The lowest of them had no final run. The list leaves out further states, from −11.6 up.", "In our runs, under 1% of the halogen-rich crystals that began from a measured structure were metals without moments. So the real crystal may distort, split its valences or take moments, and have a gap, though HSE06 seldom opened one in such a metal's own structure."], "on_the_method": {"known_error": "On compounds with a large volume per atom in our tests, it missed measured formation enthalpies by 0.06 eV per atom and volumes by 1.7% on average. Its competing phases and elements may have used any of our builds. Put on one zero, their energies agreed within 0.13 meV per atom in nine of ten, but about one magnetic run in fifty ended in another state."}}, "run_times": {"relaxation_and_ground_state": ["The learned potential PET-MAD, first guess at the structure, which DFT may not use (12 atoms): 11 s on 4 vCPUs (AMD EPYC).", "Our DFT code, r²SCAN+rVV10 single point, 7 runs (12 atoms): from 12 s (72 k-points, spin-polarised, light settings) to 24 s (49 k-points, spin-polarised) on 4 vCPUs (Intel Xeon), summing to 1.8 min.", "Our DFT code, r²SCAN+rVV10 single point, 12 runs (24 atoms, 36 k-points, spin-polarised, light settings): 6 to 21 s each on 16 vCPUs, summing to 1.8 min.", "Our DFT code, r²SCAN+rVV10 relaxation, 7 runs (12 atoms): from 6 s (324 k-points, 2 steps) to 23 s (324 k-points, spin-polarised, 2 steps) on 16 vCPUs, summing to 89 s.", "Our DFT code, r²SCAN+rVV10 relaxation, 5 runs (12 atoms, 2 steps): from 89 s (324 k-points, spin-polarised) to 6.7 min (128 k-points, spin-polarised) on 16 vCPUs, summing to 16 min.", "Our DFT code, r²SCAN+rVV10 single point, 4 runs (12 atoms, 324 k-points, spin-polarised): 64 s to 5.2 min each on 16 vCPUs, summing to 11 min.", "Our DFT code, r²SCAN+rVV10 single point with band energies (12 atoms, 243 k-points, bands at 87 k-points): 22 s on 16 vCPUs (Intel Xeon).", "Our DFT code, r²SCAN+rVV10 single point with density of states (12 atoms, 72 k-points, 576-point k-mesh for the density of states): 15 s on 16 vCPUs (Intel Xeon).", "Our DFT code, r²SCAN+rVV10+SOC single point with density of states (12 atoms, 72 k-points, 576-point k-mesh for the density of states): 11 s on 16 vCPUs (AMD EPYC).", "Together these used 8.3 vCPU-hours."]}}